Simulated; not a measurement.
{"formula": "Ni5Pt3", "space_group": "Cmmm", "property": "surface energy and work function", "of": {"face": "(1 1 0)", "termination": "half a plane of Ni, with NiPt at 1.27 Å beneath it as cut"}, "method": {"name": "r²SCAN on a slab", "program": "dft", "known_error": "In our r²SCAN tests on four faces of Fe and Ni, work functions were 0.25 to 1.0 eV too low, and Fe's mean surface energy matched measurement; other magnets' are untested."}, "notes": ["The slab was started in the crystal's magnetic order, and no other was tried at the face.", "The surface stress is rough: in our test on one face of a metal, it went from 0.8 to 1.9 N/m with the mesh and the thickness.", "The moments are sizes, for each element's outermost atoms, however deep those lie. Each is within a sphere whose radius is about 0.4 of its atom's shortest bond, so a change in that bond at the face changes the value by that alone.", "The cut leaves half of one plane on each side, and a face that ends in a whole plane can have very different values.", "The cut breaks 36.1 Ni–Pt (2.53 to 2.59 Å) and 25.8 Ni–Ni (2.59 to 2.64 Å) bonds per nm², for the two new faces together.", "The slab is bare and stoichiometric. A learned potential (PET-OMat) chose its cut and starting positions, from which r²SCAN relaxed it. A reconstruction may have been missed, and no other thickness was tried.", "The values leave out spin–orbit coupling.", "The remaining notes are on the crystal's structure and ground state.", "r²SCAN can give a metal moments that are too large, or that the real one lacks, and can choose the wrong order."], "values": {"surface_energy_J_per_m2": 2.23, "work_function_eV": 4.61, "tensile_surface_stress_averaged_over_directions_N_per_m": 1.7, "outer_atoms_move_out_from_slab_middle_A": {"Ni": -0.19}, "moment_within_spheres_of_topmost_atoms_μB": {"Ni": 1.04, "Pt": 0.36}, "their_moment_within_spheres_in_the_crystal_μB": {"Ni": 0.93, "Pt": 0.39}}, "structure": {"cell": {"a": 7.197, "b": 7.467, "c": 3.736}, "sites": [["Ni", "2a", 0, 0, 0], ["Ni", "4e", 0.25, 0.25, 0], ["Ni", "4h", 0.2504, 0, 0.5], ["Pt", "2b", 0.5, 0, 0], ["Pt", "4j", 0, 0.2387, 0.5]], "relaxed_in": "r²SCAN", "starting_structure": "a calculated one from the Alexandria database", "slab": {"atoms": 32, "thickness_A": 10.4, "surface_cell": {"a": 5.19, "b": 7.47, "gamma": 90.0}}}, "ground_state": {"method": "r²SCAN", "program": "dft", "energy_above_hull_meV_per_atom": 13, "magnetic_order": "ferromagnetic"}, "notes_on_the_results": {"notes": ["Another cut of this face gives 2.18 J/m², as the mean of its two sides."]}, "run_times": {"this_property": ["The learned potential PET-OMat, first guess at the structure, which DFT may not use (8 atoms): 8 s on 4 vCPUs (AMD EPYC).", "The learned potential PET-OMat, screening and relaxations of candidate slabs, 3 runs (at most 96 atoms): from 33 s (1 face) to 2.2 min (12 faces) on 16 vCPUs (Intel Xeon), summing to 3.4 min.", "r²SCAN relaxation in a fixed cell, 4 runs (spin-polarised, cell with vacuum): from 97 s (40 atoms, 28 k-points, 4 steps) to 2.0 min (32 atoms, 35 k-points, 5 steps) on 16 vCPUs, summing to 7.3 min.", "r²SCAN single point, 8 runs (spin-polarised): from 17 s (8 atoms, 2,178 k-points) to 5.3 min (40 atoms, 66 k-points, cell with vacuum) on 16 vCPUs, summing to 15 min.", "Together these used 6.9 vCPU-hours.", "These runs were for 4 cuts of its faces together."]}}